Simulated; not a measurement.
{"formula": "Pb4Te2SeS", "space_group": "P2/m", "property": "band gap", "method": {"name": "HSE06, without phonons or spin–orbit coupling, but for the values that name the coupling", "program": "dft", "known_error": "In our tests on 56 compounds of Tl, Pb or Bi, HSE06 without spin–orbit coupling missed the measured gap by 0.5 eV on average, and was usually too wide."}, "notes": ["The change that spin–orbit coupling makes to the gap is from HSE06 made self-consistent with it.", "The gap with the coupling is the one to compare with measurement.", "In our tests on 16 gaps under 4 eV, HSE06 with the coupling was 0.2 eV narrower than measured on average, and it can be 1 eV narrower in an ionic crystal.", "Coordinates of k are in the reciprocal axes of the conventional cell.", "The remaining notes are on the crystal's structure and ground state.", "The ground state's two gaps alone don't show whether spin–orbit coupling has inverted the bands."], "caution": "Some of these results are doubtful; see the notes after them.", "structure": {"cell": {"a": 7.675, "b": 4.432, "c": 7.66, "beta": 109.51}, "sites": [["Pb", "2m", 0.2481, 0, 0.73], ["Pb", "2n", 0.2618, 0.5, 0.2723], ["Te", "1a", 0, 0, 0], ["Te", "1e", 0.5, 0.5, 0], ["Se", "1f", 0, 0.5, 0.5], ["S", "1g", 0.5, 0, 0.5]], "relaxed_in": "r²SCAN+rVV10", "starting_structure": "a calculated one from the Alexandria database"}, "values": {"band_gap_eV": 0.91, "gap_type": "direct", "valence_top_at": "zone-boundary point k = (0.5, 0.5, −0.5)", "conduction_bottom_at": "zone-boundary point k = (0.5, 0.5, −0.5)", "least_direct_gap_eV": 0.91, "band_gap_with_spin_orbit_eV": 0.19, "least_direct_gap_with_spin_orbit_eV": 0.19}, "ground_state": {"method": "r²SCAN+rVV10", "program": "dft", "energy_above_hull_meV_per_atom": 17, "band_gap_eV": 0.76, "band_gap_with_spin_orbit_eV": 0.07, "magnetic_order": "none"}, "notes_on_the_results": {"notes": ["In so narrow a gap the coupling may have inverted the bands, which this calculation doesn't check."]}, "run_times": {"this_property": ["HSE06 single point with band energies, 3 runs (8 atoms): from 25 s (30 k-points, bands at 3 k-points) to 34 s (54 k-points, bands at 2 k-points) on 16 vCPUs (Intel Xeon), summing to 87 s.", "HSE06+SOC single point with band energies, 5 runs (8 atoms, 45 k-points): from 2.0 min (bands at 8 k-points) to 3.9 min (bands at 1 k-point) on 32 vCPUs (Intel Xeon), summing to 15 min.", "Together these used 8.5 vCPU-hours."]}}